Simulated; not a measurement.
{"formula": "SrMgGe2", "space_group": "Pnma", "property": "plasma frequency and Fermi velocity", "method": {"name": "r²SCAN", "program": "The DFT code and BoltzTraP2 26.3.1", "known_error": "In our tests on 28 metals, its plasma frequencies missed the measured ones by 13% in the median and were mostly too high, most of all in the magnets Fe and FeSn, at 1.7 and 2.6 times the measured."}, "notes": ["BoltzTraP2 interpolated the bands from 624 irreducible k-points. The sums over the Fermi surface are at 300 K, without spin–orbit coupling. The plasma frequency is Drude's, unscreened. All electrons are taken to have one mean free path λ, which isn't calculated. Correlations that make electrons heavier are left out."], "structure": {"cell": {"a": 8.241, "b": 4.109, "c": 11.334}, "sites": [["Sr", "4c", 0.1254, 0.25, 0.1306], ["Mg", "4c", 0.0078, 0.25, 0.6198], ["Ge", "4c", 0.1745, 0.25, 0.8252], ["Ge", "4c", 0.2126, 0.25, 0.432]], "relaxed_in": "r²SCAN", "starting_structure": "a calculated one from the Alexandria database"}, "values": {"plasma_frequency_eV": 2.29, "rms_fermi_velocity_1e5_m_per_s": 4.4, "resistivity_times_mean_free_path_1e-16_ohm_m2": 45.0, "lowest_plasma_frequency_eV": 1.52, "highest_plasma_frequency_eV": 3.19, "resistivity_times_mean_free_path_along_best_axis_1e-16_ohm_m2": 25.5, "resistivity_times_mean_free_path_along_worst_axis_1e-16_ohm_m2": 93.1}, "ground_state": {"method": "r²SCAN", "program": "dft", "energy_above_hull_meV_per_atom": 43, "magnetic_order": "none"}, "notes_on_the_results": {"notes": ["The plasma frequency is 3.19 eV along b, 1.81 along a and 1.52 along c, with a root mean square of 2.29. On their own k-mesh, these sums have 0.25 states per eV and atom at the Fermi level.", "The resistivity times λ is 25.5 × 10⁻¹⁶ Ω m² along b, 59.6 along a and 93.1 along c, with a harmonic mean of 45.0."]}, "run_times": {"this_property": ["r²SCAN single point with band energies, 7 runs (16 atoms, 120 k-points): from 13 s (bands at 46 k-points) to 42 s (bands at 624 k-points) on 16 vCPUs (AMD EPYC), summing to 3.2 min.", "BoltzTraP2, band interpolation and Boltzmann transport, 4 runs (16 atoms, 7 bands): from 2 s (46 irreducible k-points) to 4 s (624 irreducible k-points) on 4 vCPUs (Intel Xeon), summing to 10 s.", "Together these used 52 vCPU-minutes."]}}